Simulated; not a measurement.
{"formula": "CsLa3F10", "space_group": "Fm-3m", "property": "band gap under pressure", "method": {"name": "r²SCAN, from cells of slightly less and more volume with the shape and atoms relaxed, at 0 K", "program": "dft", "known_error": "In our tests of r²SCAN on nine mostly stiff crystals without moments, the gap's dE/d ln V was on average 1.0 eV from the measured one and its dE/dP 7 meV per GPa, though a soft crystal's error per GPa can be many times that."}, "notes": ["The remaining notes are on the crystal's structure and ground state.", "The gap of a halide in r²SCAN is typically 25 to 35% too narrow, by our tests."], "caution": "Some of these results are doubtful; see the notes after them.", "structure": {"cell": {"a": 12.403}, "sites": [["Cs", "8c", 0.25, 0.25, 0.25], ["La", "24e", 0.2602, 0, 0], ["F", "32f", 0.3903, 0.3903, 0.3903], ["F", "48h", 0, 0.1652, 0.1652]], "relaxed_in": "r²SCAN", "starting_structure": "a calculated one from the Alexandria database"}, "values": {"gap_slope_with_pressure_meV_per_GPa": null, "gap_slope_with_log_volume_eV": null, "least_direct_gap_slope_with_log_volume_eV": null, "hydrostatic_bulk_modulus_GPa": 75.6}, "ground_state": {"method": "r²SCAN", "program": "dft", "energy_above_hull_meV_per_atom": 12, "band_gap_eV": 7.13, "magnetic_order": "none"}, "notes_on_the_results": {"notes": ["With 2% less and more volume (steps of 0.02 in ln V), and the shape and atoms relaxed, the pressure changes by +1.57 and −1.45 GPa, which is a bulk modulus of 75.6 GPa.", "The r²SCAN gap changes by +20 meV when squeezed and by −47 meV when stretched. Those make no single slope. The squeezed side alone gives a dE/d ln V of −0.98 eV and the stretched side −2.35, and neither counts as a result.", "The least direct gap changes by +30 meV when squeezed and by −57 meV when stretched. Those make no single slope. The squeezed side alone gives a dE/d ln V of −1.49 eV and the stretched side −2.87, and neither counts as a result."]}, "run_times": {"this_property": ["r²SCAN relaxation in a fixed cell, 3 runs (28 atoms, 5×5×5 k-mesh): from 11 s (1 step) to 31 s (4 steps) on 16 vCPUs (Intel Xeon), summing to 69 s.", "r²SCAN single point with band energies, 3 runs (28 atoms, 3×3×3 k-mesh, bands at 9 k-points): 21 to 22 s each on 4 vCPUs (Intel Xeon), summing to 65 s.", "Together these used 23 vCPU-minutes."]}}